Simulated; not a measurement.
{"series": "Ions by the loss of F from CrOₙF2, in the gas", "what_changes": "the number of O ligands, n", "about": "These values are gathered from the members' own records, and the series may have further members that aren't given here. A pair of members is compared in the methods that have both. The methods disagree on it if two put it in opposite orders, each by more than any stated margin, and it's otherwise too close to tell if one is within that margin. Signs are counted likewise. A percentage is null where the mean size is within the margin. Agreement between methods doesn't show that they're right.", "quantities": [{"quantity": "the threshold at 0 K of dissociative attachment, with the electron on what is lost, in eV", "methods_and_checks": ["A threshold is the least energy that an electron has to bring for the parts at rest, with no barrier or resonance calculated, and a negative one means that the step gives out energy. Single points in PySCF, in a triple-zeta basis with diffuse functions (quadruple zeta for CCSD(T)), on ωB97X-D3(BJ) structures, with a shared spin–orbit shift and, unless the value is vertical, zero-point energy. A member may never have been made. Each ion has the lowest form that any start reached. Other isomers weren't searched for, and may lie lower. Thresholds of attachment aren't checked against measurements."], "members": [{"member": "e⁻ + CrF2 → CrF + F⁻", "ωB97M-V": 1.79, "PBE0-D3(BJ)": 1.75, "r²SCAN-D4": 1.82, "B2GP-PLYP-D3(BJ)": 1.84, "CCSD(T)": 1.94}, {"member": "e⁻ + CrOF2 → CrOF + F⁻", "note": "In the reference determinant of B2GP-PLYP-D3(BJ), CrOF2 is a mixture of spins (⟨S²⟩ is 2.41, against 2.00 for a pure triplet), which makes B2GP-PLYP-D3(BJ) less sure. In the reference determinant of B2GP-PLYP-D3(BJ), CrOF is a mixture of spins (⟨S²⟩ is 4.19, against 3.75 for a pure quartet), which makes B2GP-PLYP-D3(BJ) less sure.", "ωB97M-V": 1.53, "PBE0-D3(BJ)": 1.57, "r²SCAN-D4": 1.85, "B2GP-PLYP-D3(BJ)": 1.61, "CCSD(T)": 1.72}, {"member": "e⁻ + CrO2F2 → CrO2F + F⁻", "note": "ωB97M-V is 0.68 eV from CCSD(T) for this value, so the main value is unsure. CCSD(T) is unsure, since its triples move it by 0.99 eV for this value. Its own record has more doubts.", "ωB97M-V": 0.73, "PBE0-D3(BJ)": 0.92, "r²SCAN-D4": 1.49, "B2GP-PLYP-D3(BJ)": 4.0, "CCSD(T)": 1.41}], "agreement": {"margin": 0.05, "all methods": {"on_each_member's_sign": {"agree": 3, "disagree": 0}, "on_each_pair's_order": {"agree": 0, "disagree": 2, "too_close_to_tell": 1}}, "PBE0-D3(BJ) against ωB97M-V": {"on_each_member's_sign": {"agree": 3, "disagree": 0}, "on_each_pair's_order": {"agree": 3, "disagree": 0}, "mean_difference": 0.0633, "mean_absolute_difference_as_percent_of_the_mean_size": 6.7, "mean_absolute_difference_in_changes_between_members_as_percent_of_their_mean_size": 21.7}, "r²SCAN-D4 against ωB97M-V": {"on_each_member's_sign": {"agree": 3, "disagree": 0}, "on_each_pair's_order": {"agree": 2, "disagree": 0, "too_close_to_tell": 1}, "mean_difference": 0.37, "mean_absolute_difference_as_percent_of_the_mean_size": 27.4, "mean_absolute_difference_in_changes_between_members_as_percent_of_their_mean_size": 68.9}, "B2GP-PLYP-D3(BJ) against ωB97M-V": {"on_each_member's_sign": {"agree": 3, "disagree": 0}, "on_each_pair's_order": {"agree": 1, "disagree": 2}, "mean_difference": 1.13, "mean_absolute_difference_as_percent_of_the_mean_size": 84.0, "mean_absolute_difference_in_changes_between_members_as_percent_of_their_mean_size": 303.8}, "CCSD(T) against ωB97M-V": {"on_each_member's_sign": {"agree": 3, "disagree": 0}, "on_each_pair's_order": {"agree": 3, "disagree": 0}, "mean_difference": 0.34, "mean_absolute_difference_as_percent_of_the_mean_size": 25.2, "mean_absolute_difference_in_changes_between_members_as_percent_of_their_mean_size": 50.0}}}, {"quantity": "the threshold at 0 K of dissociative ionisation, in eV", "methods_and_checks": ["A threshold is the least energy that an electron has to bring for the parts at rest, with no barrier or resonance calculated, and a negative one means that the step gives out energy. Single points in PySCF, in a triple-zeta basis with diffuse functions (quadruple zeta for CCSD(T)), on ωB97X-D3(BJ) structures, with a shared spin–orbit shift and, unless the value is vertical, zero-point energy. A member may never have been made. Each ion has the lowest form that any start reached. Other isomers weren't searched for, and may lie lower. The check that follows covers only the members that are marked as within it. On 16 measured thresholds of dissociative ionisation (of halomethanes, three hydrides and three carbonyls), ωB97M-V is off by a mean of 0.25 eV (2.1%), which passes the limit of 3% that was set beforehand, as do its trends."], "members": [{"member": "e⁻ + CrF2 → CrF⁺ + F + 2 e⁻", "ωB97M-V": 13.11, "PBE0-D3(BJ)": 13.13, "r²SCAN-D4": 13.46, "B2GP-PLYP-D3(BJ)": 13.11, "CCSD(T)": 13.28}, {"member": "e⁻ + CrOF2 → CrOF⁺ + F + 2 e⁻", "note": "In the reference determinant of B2GP-PLYP-D3(BJ), CrOF2 is a mixture of spins (⟨S²⟩ is 2.41, against 2.00 for a pure triplet), which makes B2GP-PLYP-D3(BJ) less sure. In the reference determinant of CCSD(T), CrOF⁺ is a mixture of spins (⟨S²⟩ is 2.27, against 2.00 for a pure triplet), which makes CCSD(T) and B2GP-PLYP-D3(BJ) less sure.", "ωB97M-V": 14.26, "PBE0-D3(BJ)": 14.23, "r²SCAN-D4": 14.5, "B2GP-PLYP-D3(BJ)": 14.48, "CCSD(T)": 14.39}, {"member": "e⁻ + CrO2F2 → CrO2F⁺ + F + 2 e⁻", "ωB97M-V": 15.26, "PBE0-D3(BJ)": 15.28, "r²SCAN-D4": 15.51, "B2GP-PLYP-D3(BJ)": 14.99, "CCSD(T)": 15.27}], "agreement": {"margin": 0.05, "all methods": {"on_each_member's_sign": {"agree": 3, "disagree": 0}, "on_each_pair's_order": {"agree": 3, "disagree": 0}}, "PBE0-D3(BJ) against ωB97M-V": {"on_each_member's_sign": {"agree": 3, "disagree": 0}, "on_each_pair's_order": {"agree": 3, "disagree": 0}, "mean_difference": 0.00333, "mean_absolute_difference_as_percent_of_the_mean_size": 0.2, "mean_absolute_difference_in_changes_between_members_as_percent_of_their_mean_size": 2.3}, "r²SCAN-D4 against ωB97M-V": {"on_each_member's_sign": {"agree": 3, "disagree": 0}, "on_each_pair's_order": {"agree": 3, "disagree": 0}, "mean_difference": 0.28, "mean_absolute_difference_as_percent_of_the_mean_size": 2.0, "mean_absolute_difference_in_changes_between_members_as_percent_of_their_mean_size": 5.1}, "B2GP-PLYP-D3(BJ) against ωB97M-V": {"on_each_member's_sign": {"agree": 3, "disagree": 0}, "on_each_pair's_order": {"agree": 3, "disagree": 0}, "mean_difference": -0.0167, "mean_absolute_difference_as_percent_of_the_mean_size": 1.1, "mean_absolute_difference_in_changes_between_members_as_percent_of_their_mean_size": 22.8}, "CCSD(T) against ωB97M-V": {"on_each_member's_sign": {"agree": 3, "disagree": 0}, "on_each_pair's_order": {"agree": 3, "disagree": 0}, "mean_difference": 0.103, "mean_absolute_difference_as_percent_of_the_mean_size": 0.7, "mean_absolute_difference_in_changes_between_members_as_percent_of_their_mean_size": 7.4}}}, {"quantity": "the threshold at 0 K of dissociative attachment, with the electron on what remains, in eV", "methods_and_checks": ["A threshold is the least energy that an electron has to bring for the parts at rest, with no barrier or resonance calculated, and a negative one means that the step gives out energy. Single points in PySCF, in a triple-zeta basis with diffuse functions (quadruple zeta for CCSD(T)), on ωB97X-D3(BJ) structures, with a shared spin–orbit shift and, unless the value is vertical, zero-point energy. A member may never have been made. Each ion has the lowest form that any start reached. Other isomers weren't searched for, and may lie lower. Thresholds of attachment aren't checked against measurements."], "members": [{"member": "e⁻ + CrF2 → CrF⁻ + F", "ωB97M-V": 4.22, "PBE0-D3(BJ)": 4.25, "r²SCAN-D4": 4.44, "B2GP-PLYP-D3(BJ)": 4.32, "CCSD(T)": 4.31}, {"member": "e⁻ + CrOF2 → CrOF⁻ + F", "note": "CCSD(T) is unsure, since its triples move it by 0.74 eV for this value. In the reference determinant of B2GP-PLYP-D3(BJ), CrOF2 is a mixture of spins (⟨S²⟩ is 2.41, against 2.00 for a pure triplet), which makes B2GP-PLYP-D3(BJ) less sure.", "ωB97M-V": 3.28, "PBE0-D3(BJ)": 3.22, "r²SCAN-D4": 3.66, "B2GP-PLYP-D3(BJ)": 3.14, "CCSD(T)": 3.62}, {"member": "e⁻ + CrO2F2 → CrO2F⁻ + F", "note": "ωB97M-V is 0.85 eV from CCSD(T) for this value, so the main value is unsure. CCSD(T) is unsure, since its triples move it by 1.44 eV for this value. Its own record has more doubts.", "ωB97M-V": 0.77, "PBE0-D3(BJ)": 0.92, "r²SCAN-D4": 1.95, "B2GP-PLYP-D3(BJ)": 2.7, "CCSD(T)": 1.62}], "agreement": {"margin": 0.05, "all methods": {"on_each_member's_sign": {"agree": 3, "disagree": 0}, "on_each_pair's_order": {"agree": 3, "disagree": 0}}, "PBE0-D3(BJ) against ωB97M-V": {"on_each_member's_sign": {"agree": 3, "disagree": 0}, "on_each_pair's_order": {"agree": 3, "disagree": 0}, "mean_difference": 0.04, "mean_absolute_difference_as_percent_of_the_mean_size": 2.9, "mean_absolute_difference_in_changes_between_members_as_percent_of_their_mean_size": 6.1}, "r²SCAN-D4 against ωB97M-V": {"on_each_member's_sign": {"agree": 3, "disagree": 0}, "on_each_pair's_order": {"agree": 3, "disagree": 0}, "mean_difference": 0.593, "mean_absolute_difference_as_percent_of_the_mean_size": 21.5, "mean_absolute_difference_in_changes_between_members_as_percent_of_their_mean_size": 27.8}, "B2GP-PLYP-D3(BJ) against ωB97M-V": {"on_each_member's_sign": {"agree": 3, "disagree": 0}, "on_each_pair's_order": {"agree": 3, "disagree": 0}, "mean_difference": 0.63, "mean_absolute_difference_as_percent_of_the_mean_size": 26.2, "mean_absolute_difference_in_changes_between_members_as_percent_of_their_mean_size": 60.0}, "CCSD(T) against ωB97M-V": {"on_each_member's_sign": {"agree": 3, "disagree": 0}, "on_each_pair's_order": {"agree": 3, "disagree": 0}, "mean_difference": 0.427, "mean_absolute_difference_as_percent_of_the_mean_size": 15.5, "mean_absolute_difference_in_changes_between_members_as_percent_of_their_mean_size": 22.0}}}]}